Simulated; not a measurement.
{"formula": "C7H6Cl2N4", "space_group": "P2_1/c", "property": "point defect", "of": {"defect": "N vacancy", "site": ["N", "4e", 0.2315, 0.74, 0.6387]}, "method": {"name": "DD-RSH-CAM supercell at one k-point, with the atoms held where r²SCAN+rVV10 left them after a search in PBEsol, and corrected for its size", "program": "VASP 6.6.1, with our DFT code for the band gap and the permittivities, and pydefect 0.10.1 for the correction", "known_error": "Seven anion vacancies' levels were 0.2 eV from measured ones on average."}, "notes": ["Charges from +3 to −1 were calculated, in a supercell of 228 atoms whose images lie 10.0 Å apart. There, at one mean-value k-point, away from Γ, VASP relaxed 16 defect structures with PBEsol, and then, with r²SCAN+rVV10, the best at each charge that the defect held. A relaxation stops, often at its first step in the second functional, once it is predicted to gain under 4 meV more in the first or 8 meV in the second, and that gain is counted. One that runs out of steps may have up to 50 meV left. The size correction (after Kumagai and Oba) uses a static permittivity of 2.7 to 3.8 by axis. Of three sites it is on the one that is lowest at a charge of +1, by 0.00 and 0.99 eV in PBEsol. Its other charges were started only there, and on another site its levels may differ. Of the four sites that N has, only three were calculated.", "The exact exchange is cut off at 8.5 Å, the radius of a sphere of the supercell's volume, but the nearest images lie only 10.0 Å apart. A bond's or an ion's electrons spread over an Å or two, so they partly exchange with their own copies, which lowers the valence band, and can put a level in DD-RSH-CAM too high in the gap by perhaps 0.2 eV.", "The remaining notes are on the crystal's structure and ground state.", "In a crystal of molecules, the gap in r²SCAN+rVV10 was typically 35 to 45% narrower than by G₀W₀ in our tests."], "caution": "Some of these results are doubtful; see the notes after them.", "structure": {"cell": {"a": 4.127, "b": 10.005, "c": 21.21, "beta": 98.42}, "sites": [["C", "4e", 0.0611, 0.0022, 0.418], ["C", "4e", 0.0725, 0.0125, 0.9248], ["C", "4e", 0.1717, 0.0027, 0.1258], ["C", "4e", 0.1542, 0.1389, 0.4378], ["C", "4e", 0.1704, 0.1426, 0.9438], ["C", "4e", 0.2816, 0.1366, 0.1513], ["C", "4e", 0.3112, 0.6176, 0.6553], ["H", "4e", 0.1573, 0.2154, 0.1216], ["H", "4e", 0.1809, 0.5678, 0.9532], ["H", "4e", 0.2032, 0.0113, 0.5908], ["H", "4e", 0.1988, 0.5719, 0.4496], ["H", "4e", 0.2301, 0.1488, 0.2001], ["H", "4e", 0.5456, 0.1496, 0.1531], ["N", "4e", 0.0108, 0.2481, 0.9107], ["N", "4e", 0.2315, 0.74, 0.6387], ["N", "4e", 0.3879, 0.1742, 0.4842], ["N", "4e", 0.4001, 0.19, 0.9887], ["Cl", "4e", 0.2059, 0.5389, 0.8433], ["Cl", "4e", 0.3892, 0.1036, 0.7794]], "relaxed_in": "r²SCAN+rVV10", "starting_structure": "a measured one from the Crystallography Open Database"}, "values": {"stable_charges": null, "transition_levels": null}, "ground_state": {"method": "r²SCAN+rVV10", "program": "our DFT code", "energy_above_hull_meV_per_atom": 360, "magnetic_order": "none"}, "notes_on_the_results": {"notes": ["VASP then ran DD-RSH-CAM on three of the defect's structures and on the perfect cell, with the atoms held. Those are the states that were stable in r²SCAN or might become so, and the hybrid hasn't tested any other charge. The valence-band top is the perfect cell's highest level, moved by r²SCAN's step from its k-point to the true top, and the gap of 5.2 eV is DD-RSH-CAM's by our DFT code. DD-RSH-CAM's share of exact exchange falls from 100% at short range to 35% at long range, which is the inverse of the crystal's electronic permittivity, and is half way between at 0.4 Å.", "Its levels in DD-RSH-CAM aren't settled, since the exact exchange reaches too far for a supercell of this shape.", "Counting from the valence-band top, the study from r²SCAN+rVV10's energies, in HSE06's gap of 3.6 eV, has (+1/0) at 0.39 eV; (0/−1) at 3.09 eV. That puts (+1/0) 3.26 eV and (0/−1) 0.56 eV below HSE06's conduction-band bottom.", "These further numbers aren't settled. By DD-RSH-CAM's own states, at +1, 0 and −1, (+1/0) lies 1.05 eV above the valence-band top, and (0/−1) lies 0.82 eV below the conduction-band bottom.", "The remaining notes are on the crystal's structure and ground state.", "Its volume ends 6% smaller than in the measured structure from which it began. The calculation leaves out thermal and zero-point expansion."]}, "run_times": {"this_property": ["Our DFT code, r²SCAN DFPT permittivity and Born charges with their ground state (76 atoms, 20 k-points, further k-points of its own for the field's response): 62 s on 16 vCPUs (Intel Xeon).", "Our DFT code, RPA@r²SCAN dielectric matrix at one q-point with its ground state (76 atoms, 2 k-points, 3,614 empty bands, 100 eV screening cutoff): 11 min on 16 vCPUs (Intel Xeon).", "Our DFT code, DD-RSH-CAM single point (76 atoms, 10 k-points): 4.0 min on 32 vCPUs (Intel Xeon).", "Our DFT code, DD-RSH-CAM's screened stand-in single point with band energies (76 atoms, 10 k-points, bands at 2 k-points): 4.9 min on 32 vCPUs (Intel Xeon).", "Our DFT code, r²SCAN single point, 2 runs (76 atoms): 12 s (12 k-points) and 17 s (48 k-points) on 16 vCPUs (Intel Xeon).", "Our DFT code, r²SCAN single point with band energies, 4 runs (76 atoms): from 11 s (12 k-points, bands at 8 k-points) to 31 s (12 k-points, bands at 42 k-points) on 16 vCPUs (Intel Xeon), summing to 70 s.", "Our DFT code, HSE06 single point with band energies (76 atoms, 10 k-points, bands at 2 k-points): 4.5 min on 32 vCPUs (Intel Xeon).", "Our DFT code, r²SCAN DFPT Γ-point phonons, permittivity and Born charges with their ground state (76 atoms, 20 k-points, further k-points of its own for the field's response): 4.7 min on 16 vCPUs (Intel Xeon).", "pydefect, finite-size charge corrections, 17 runs: 3 to 5 s each on 4 vCPUs, summing to 59 s.", "Its runs, timed or not, include those on the perfect crystal, and the semilocal search for the defect's structures."]}}